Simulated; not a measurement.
{"formula": "K2NpSbO6", "space_group": "Fm-3m", "property": "magnetic ground state among collinear orders", "method": {"name": "r²SCAN", "program": "dft", "known_error": "On compounds of Ce, Yb and the actinides in our tests, it told rightly whether a magnet has a net moment or is an antiferromagnet in 29 of 41, and gave moments to 30 of 43 that have no magnetic order."}, "notes": ["The moments are spins alone, and a site's is that within a sphere whose radius is about 0.4 of its atom's shortest bond.", "The values with spin–orbit coupling rest on a further run, with no atom moved and the spins started along c. All the others leave it out. A small change in an actinide's spin doesn't show that the coupling matters little.", "A partly filled 5f shell has several states in r²SCAN, and a calculation can end in one that is up to 0.1 eV per atom above the lowest, with another gap and another ranking of the magnetic orders.", "The moments on neptunium are the spins alone, without the orbital moment, which opposes the spin and is usually as large or larger. The real moments on neptunium, and their order, may be quite different, or they may vanish.", "r²SCAN puts the filled 5f levels of neptunium too high and the empty ones too low, so the real gap may be much wider than r²SCAN's, as it was by 1.5 to 2 eV in our tests of three dioxides."], "caution": "Some of these results are doubtful; see the notes after them.", "structure": {"cell": {"a": 8.259}, "sites": [["K", "8c", 0.25, 0.25, 0.25], ["Np", "4a", 0, 0, 0], ["Sb", "4b", 0.5, 0.5, 0.5], ["O", "24e", 0.2587, 0, 0]], "relaxed_in": "r²SCAN", "starting_structure": "a calculated one from the Alexandria database"}, "values": {"magnetic_order": "ferromagnetic", "kind_of_order_is_decided_in_this_method": false, "net_moment_μB_per_formula_unit": 2.0, "magnetisation_T": 0.17, "site_moments_μB": {"Np": 1.8}, "with_spin_orbit": {"sizes_of_spin_moments_μB": {"Np": 1.67}, "net_spin_moment_μB_per_formula_unit": 1.87}, "without_it_on_the_same_k_points": {"sizes_of_spin_moments_μB": {"Np": 1.8}, "net_spin_moment_μB_per_formula_unit": 2.0}, "list_of_orders_from_another_structure_or_filling": [{"order": "spins opposed in half of the Np–Np pairs at 5.86 Å", "energy_meV_per_magnetic_atom": -145}, {"order": "parallel spins", "energy_meV_per_magnetic_atom": 0}, {"order": "spins opposed in 2/3 of the Np–Np pairs at 5.86 Å", "energy_meV_per_magnetic_atom": 226}, {"order": "no moments", "energy_meV_per_magnetic_atom": 492}]}, "ground_state": {"method": "r²SCAN", "program": "dft", "energy_above_hull_meV_per_atom": 15}, "notes_on_the_results": {"notes": ["A run with spin–orbit coupling can settle in several states, so it was started both afresh and from the saved density of a run without the coupling. The start from the density gives the values with the coupling, since it ended 19 meV per Np atom below the fresh start, which had a gap of 0.40 eV. These starts can't rule out a still lower state. Each run that read the density was on the DFT code, and its time includes a repeat of the run that saved it.", "Opposed spins lay about as low or lower in the rougher runs, and that order may not have been relaxed in the structure by which parallel spins then gained, so the kind of order isn't decided.", "By their coarse meshes of k-points, the list's energies can be several meV off.", "This is the lowest state found from four collinear starts. The list's distances and energies, per Np, are from rougher runs with fewer k-points, on the structure to which parallel spins first relaxed. With the two compared states relaxed and with the full k-points, the best other state lies 1.3 meV per Np higher. In the list, the states at 0 and +226 are metals.", "Parallel spins gain 171 meV per Np by a distortion that changes the crystal's symmetry, to which an opposed order led, and the comparison allows for that. Much of that gain may come from another filling of the f orbitals, and not from the atoms' moves.", "A distortion to a lower symmetry strains the crystal by up to 0.4%, which is averaged out in the structure that is given.", "The list is from before parallel spins gained 171 meV per Np, so its differences hold much of that gain, and aren't couplings of the spins."]}}